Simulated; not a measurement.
{"formula": "LiZn13", "space_group": "Fm-3c", "property": "plasma frequency and Fermi velocity", "method": {"name": "r²SCAN", "program": "The DFT code and BoltzTraP2 26.3.1", "known_error": "In our tests on 28 metals, its plasma frequencies missed the measured ones by 13% in the median and were mostly too high, most of all in the magnets Fe and FeSn, at 1.7 and 2.6 times the measured."}, "notes": ["BoltzTraP2 interpolated the bands from 56 irreducible k-points. The sums over the Fermi surface are at 300 K, without spin–orbit coupling. The plasma frequency is Drude's, unscreened. All electrons are taken to have one mean free path λ, which isn't calculated. Correlations that make electrons heavier are left out."], "values": {"plasma_frequency_eV": 3.93, "rms_fermi_velocity_1e5_m_per_s": 9.58, "resistivity_times_mean_free_path_1e-16_ohm_m2": 31.0}, "structure": {"cell": {"a": 12.029}, "sites": [["Li", "8a", 0.25, 0.25, 0.25], ["Zn", "8b", 0, 0, 0], ["Zn", "96i", 0, 0.1193, 0.1807]], "relaxed_in": "r²SCAN", "starting_structure": "a calculated one from the Materials Project"}, "ground_state": {"method": "r²SCAN", "program": "dft", "energy_above_hull_meV_per_atom": 0, "magnetic_order": "none"}, "notes_on_the_results": {"notes": ["On their own k-mesh, these sums have 0.10 states per eV and atom at the Fermi level."]}, "run_times": {"this_property": ["r²SCAN single point with band energies, 5 runs (28 atoms, 5×5×5 k-mesh): from 12 s (bands at 16 k-points) to 63 s (bands at 320 k-points) on 16 vCPUs (AMD EPYC), summing to 2.8 min.", "BoltzTraP2, band interpolation and Boltzmann transport, 3 runs (28 atoms, 6 bands): from 6 s (56 irreducible k-points) to 7 s (29 irreducible k-points) on 4 vCPUs (Intel Xeon), summing to 20 s.", "Together these used 47 vCPU-minutes."]}}